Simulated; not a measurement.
{"formula": "Cr3Ti3Nb2O16", "space_group": "P1", "property": "relaxed structure and formation energy", "method": {"name": "r²SCAN+U (U = 1 eV on Cr and 1.4 eV on Ti)", "program": "dft", "known_error": "On oxides and halides with a U in our tests, it missed measured formation enthalpies by 0.03 eV per atom and volumes by 1% on average. Its competing phases and elements may have used any of our builds. Put on one zero, their energies agreed within 0.13 meV per atom in nine of ten, but about one magnetic run in fifty ended in another state."}, "notes": ["The hull is built from a list of measured and predicted phases of these elements, in the same method. Most of those were relaxed by a learned potential and then loosely by DFT, which in a few left the potential's cell as it was.", "The energies of the metals with a U, and of O₂, F₂ and Cl₂, each have a shift that is fitted to measured formation enthalpies.", "A label such as Cr1 counts that element's sites, in the structure's order.", "The formation energy is relative to Cr's fitted energy, Ti's fitted energy, bcc Nb and O₂'s fitted energy.", "In our tests on oxides, the gap in r²SCAN with a U missed measured ones by 0.5 eV on average, and was about as often too wide as too narrow.", "r²SCAN+U can choose the wrong magnetic order, or give one to a crystal that really has none."], "caution": "Some of these results are doubtful; see the notes after them.", "values": {"formation_energy_eV_per_atom": -2.762, "energy_above_hull_meV_per_atom": 113, "band_gap_eV": 0.5, "gap_is_direct": false, "least_direct_gap_eV": 0.57, "density_g_per_cm3": 4.44, "volume_Å3_per_atom": 11.57, "magnetic_order": "ferromagnetic", "kind_of_order_is_decided_in_this_method": false, "net_moment_μB_per_formula_unit": 8.0, "dimensions_of_bonding": 3, "is_polar": true, "nearest_neighbours_Å": {"Cr–O": 1.84, "Nb–O": 1.88, "Ti–O": 1.89}, "neighbours": {"Cr1 and Cr3": "6 O at 1.95 to 2.01 Å [CrO₆ octahedron, angles 80 to 101°]", "Cr2": "6 O at 1.84 to 2.09 Å [CrO₆ octahedron, uneven bonds, angles 80 to 103°]", "Ti1, Ti2 and Ti3": "6 O at 1.89 to 2.09 Å [TiO₆ octahedron, uneven bonds, angles 80 to 102°]", "Nb1 and Nb2": "6 O at 1.88 to 2.21 Å [NbO₆ octahedron, uneven bonds, angles 73 to 100°]", "O1, O5, O6, O7, O10, O11 and O16": "1 Nb at 1.88 to 2.08 Å, 1 Cr at 1.98 to 2.09 Å and 1 Ti at 1.89 to 2.09 Å", "O2 and O14": "2 Cr at 1.85 to 1.97 Å and 1 Ti at 1.94 to 1.96 Å", "O3 and O15": "1 Nb at 1.89 to 2.01 Å and 2 Cr at 1.92 to 2.03 Å", "O4": "1 Cr at 1.84 Å, 1 Ti at 1.97 Å (Cr–O–Ti 97°) and 1 Nb at 2.21 Å", "O8 and O12": "1 Nb at 1.95 to 2.17 Å and 2 Ti at 1.91 to 2.07 Å", "O9 and O13": "2 Ti at 1.91 to 1.95 Å and 1 Cr at 1.97 to 1.98 Å"}, "shortest_distances_of_other_pairs_Å": {"Cr–Ti": 2.86, "Ti–Ti": 2.9, "Cr–Cr": 2.92, "Cr–Nb": 3.06, "Ti–Nb": 3.1}, "lowest_mixture_of_other_formulas": [{"formula": "CrNbO4", "space_group": "C2/m", "share_of_atoms": 0.5, "formation_energy_eV_per_atom": -2.755, "structure_is_from": "Alexandria"}, {"formula": "TiO2", "space_group": "I4_1/amd", "share_of_atoms": 0.375, "formation_energy_eV_per_atom": -3.301, "structure_is_from": "the Materials Project"}, {"formula": "CrO2", "space_group": "P4_2/mnm", "share_of_atoms": 0.125, "formation_energy_eV_per_atom": -2.077, "structure_is_from": "the Materials Project"}], "energy_above_that_mixture_meV_per_atom": 113}, "structure": {"cell": {"a": 5.869, "b": 5.9, "c": 9.233, "alpha": 90.34, "beta": 90.86, "gamma": 119.73}, "sites": [["Cr", "1a", 0, 0, 0], ["Cr", "1a", 0.0145, 0.5016, 0.0127], ["Cr", "1a", 0.1745, 0.8231, 0.4996], ["Ti", "1a", 0.4932, 0.4854, 0.0052], ["Ti", "1a", 0.6684, 0.3129, 0.5102], ["Ti", "1a", 0.6585, 0.8162, 0.5113], ["Nb", "1a", 0.1522, 0.3044, 0.2879], ["Nb", "1a", 0.4874, 0.9868, 0.7896], ["O", "1a", 0.0043, 0.4819, 0.3909], ["O", "1a", 0.1603, 0.3357, 0.899], ["O", "1a", 0.1706, 0.829, 0.8915], ["O", "1a", 0.3117, 0.6188, 0.1272], ["O", "1a", 0.3175, 0.1897, 0.126], ["O", "1a", 0.3626, 0.1372, 0.6278], ["O", "1a", 0.3617, 0.7008, 0.6289], ["O", "1a", 0.4904, 0.4816, 0.3912], ["O", "1a", 0.5113, -0.0091, 0.3965], ["O", "1a", 0.657, 0.8247, 0.8911], ["O", "1a", 0.6616, 0.3174, 0.8926], ["O", "1a", 0.7946, 0.133, 0.6298], ["O", "1a", 0.8375, 0.6549, 0.5994], ["O", "1a", 0.8445, 0.6629, 0.0947], ["O", "1a", 0.8833, 0.1915, 0.1268], ["O", "1a", 0.9999, 0.9882, 0.389]], "relaxed_in": "r²SCAN+U (U = 1 eV on Cr and 1.4 eV on Ti)", "before_relaxation": {"source": "a calculated one from the Materials Project", "space_group": "P1", "cell": {"a": 5.947, "b": 5.976, "c": 9.389, "alpha": 90.15, "beta": 90.64, "gamma": 119.74}, "sites": [["Cr", "1a", 0, 0, 0], ["Cr", "1a", 0.0076, 0.4976, 0.0087], ["Cr", "1a", 0.1706, 0.8304, 0.4985], ["Ti", "1a", 0.4865, 0.4819, 0.008], ["Ti", "1a", 0.6569, 0.3186, 0.5118], ["Ti", "1a", 0.6566, 0.8282, 0.5103], ["Nb", "1a", 0.1518, 0.3184, 0.2889], ["Nb", "1a", 0.4908, 0.9887, 0.79], ["O", "1a", 0.0013, 0.4902, 0.3899], ["O", "1a", 0.164, 0.3377, 0.898], ["O", "1a", 0.1701, 0.8293, 0.8899], ["O", "1a", 0.311, 0.6204, 0.1242], ["O", "1a", 0.3198, 0.1935, 0.1257], ["O", "1a", 0.3613, 0.1458, 0.6269], ["O", "1a", 0.3619, 0.7076, 0.6271], ["O", "1a", 0.4891, 0.4909, 0.3896], ["O", "1a", 0.5117, 0.0013, 0.3965], ["O", "1a", 0.6574, 0.8293, 0.8904], ["O", "1a", 0.6609, 0.3194, 0.8909], ["O", "1a", 0.793, 0.1409, 0.6264], ["O", "1a", 0.83, 0.6604, 0.5965], ["O", "1a", 0.8386, 0.6583, 0.0931], ["O", "1a", 0.8825, 0.1932, 0.126], ["O", "1a", 0.9993, 0.9996, 0.389]]}}, "notes_on_the_results": {"notes": ["DFT reaches this structure both by itself and after a learned potential has taken the relaxation's first steps. No distortion of lower symmetry was looked for, except any that an order of spins or orbitals brings, so the crystal may be unstable against one.", "Through their 6 O, Cr1 and Cr2 each share edges with 2 Cr, 2 Ti and 1 Nb, and corners with 2 Nb. Through its 6 O, Cr3 shares edges with 4 Ti and 1 Nb, and corners with 2 Nb. Through its 6 O, Ti1 shares edges with 4 Cr and 1 Nb, and corners with 2 Nb. Through their 6 O, Ti2 and Ti3 each share edges with 2 Cr, 2 Ti and 1 Nb, and corners with 2 Nb. Through its 6 O, Nb1 shares edges with 2 Cr and 1 Ti, and corners with 2 Cr and 4 Ti. Through its 6 O, Nb2 shares edges with 1 Cr and 2 Ti, and corners with 4 Cr and 2 Ti.", "The TiO₂ in the mixture lies 8 meV per atom below its usual form, which is in space group P4_2/mnm (COD 9001681).", "No other structure of this formula was found to lie lower.", "The magnetic order is undecided, since the lowest states are too close to rank with confidence.", "The gap depends on the order: in r²SCAN+U and on the same k-points, another state, with opposed spins and no net moment, has a gap that is 0.05 eV wider.", "Occupations of the d shells' natural orbitals, out of 1 for each spin, with U = 1 eV on Cr and 1.4 eV on Ti: Cr1, majority 0.98, 0.97, 0.93, 0.33, 0.31 and minority 0.25, 0.24, 0.10, 0.09, 0.08; Cr2, majority 0.98, 0.97, 0.47, 0.42, 0.36 and minority 0.32, 0.29, 0.18, 0.13, 0.12; Cr3, majority 0.98, 0.97 × 2, 0.32, 0.30 and minority 0.25, 0.23, 0.10, 0.09, 0.08; Ti1, majority 0.31, 0.30, 0.18, 0.16, 0.15 and minority 0.30, 0.29, 0.17, 0.14 × 2. Other sites are left out.", "The electrons with a U may settle in several states, and this is the lowest that a search found in this cell.", "The band gap is indirect, from the zone-boundary point k = (0.5, 0, 0) to the zone-boundary point k = (0, 0.5, −0.5). Both edges of the gap belong to the majority spin. The least direct gap within one spin lies at the zone-boundary point k = (0, 0.5, 0). Here k is in the reciprocal axes of the conventional cell."]}, "run_times": {"relaxation_and_ground_state": ["The learned potential PET-OMat, first guess at the structure, which DFT may not use (24 atoms): 11 s on 4 vCPUs (AMD EPYC).", "r²SCAN+U single point, 58 runs: from 12 s (24 atoms, 24 k-points, spin-polarised, light settings) to 2.6 min (48 atoms, 96 k-points, spin-polarised) on 16 vCPUs (AMD EPYC), summing to 49 min.", "r²SCAN+U search for the lowest filling of the orbitals, 3 runs (24 atoms, 12 k-points, spin-polarised, light settings): 27 s to 2.1 min each on 4 vCPUs (AMD EPYC), summing to 4.1 min.", "r²SCAN+U relaxation, 6 runs (spin-polarised): from 40 s (24 atoms, 32 k-points, 8 steps) to 5.4 min (48 atoms, 45 k-points, 12 steps) on 16 vCPUs (AMD EPYC), summing to 20 min.", "r²SCAN+U single point with band energies, 3 runs (24 atoms, 192 k-points, spin-polarised): from 65 s (bands at 15 k-points) to 2.3 min (bands at 260 k-points) on 16 vCPUs (AMD EPYC), summing to 4.6 min.", "Together these used 20 vCPU-hours."]}}